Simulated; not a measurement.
{"property": "hyperfine couplings of a paramagnetic defect, as ESR and ENDOR would see them", "host": "zinc-blende InP", "formula": "InP", "defect": "Cd on a site of In next to Mg on a site of In", "symbol": "Cd_In–Mg_In", "charge": -1, "spin_S": "1/2", "method": "Every coupling is calculated by DFT, and not measured, in the plane-wave PAW program VASP 6.6.1 (a patched build), with the tensors as in Szász, Hornos, Marsman and Gali (Phys. Rev. B 88, 075202). Each is under its method's name: the screened hybrid HSE06; DD-PBE0, an unscreened hybrid with a share of 1/ε∞ = 0.103 of exact exchange (with ε∞ from r²SCAN in our DFT code); the meta-GGA r²SCAN; or the GGA PBEsol. With less exact exchange a trapped carrier tends to spread further. The cell has 216 sites, on r²SCAN's lattice from our DFT code, with one mean-value k-point, a cutoff of 405 eV and the PAW files Cd_GW, In, Mg_pv and P_GW. The starting structure and the spin came from an earlier search over sites, shapes and spins, in r²SCAN and HSE06 in our DFT code. HSE06 relaxed it at that spin, aiming at forces under 0.05 eV/Å. Each method was then made self-consistent at that one structure and spin, from HSE06's orbitals. To show the one k-point's error, which is probably smaller in the hybrids, PBEsol was also run on a 2×2×2 Monkhorst–Pack mesh. It leaves out the frozen core's polarisation at Cd, In, Mg and P. No quadrupole coupling is given for In, as the field gradient there depends too much on the PAW file or on spin–orbit coupling. The calculation is scalar-relativistic, with no spin–orbit coupling, and so has no g shift and no orbital term. It has no vibrations either. Nuclear spins, moments and abundances are from EasySpin's table, after Stone (IAEA INDC(NDS)-0658 and 0650).", "lab_check": "For nuclei other than transition-metal guests' own, the method passed its check against 73 measured couplings of 45 centres: HSE06's median error in a coupling's size was 7%, with 65 within 30%. DD-PBE0's was 7%, r²SCAN's 10% and PBEsol's 19%. HSE06's median error in 16 measured quadrupole couplings' sizes was 8%, and 58 of 71 centres had the point group of their source's model. Signs weren't checked, and many of the measured values were read from abstracts or from others' tables. Another 8 measured centres have no finished calculation.", "known_error": "In tests in HSE06 on a few centres, the largest coupling of the atom with the most spin changed by up to 7% in a cell twice as large (5 centres, in SiC, AlN, Si₃N₄ and HfO₂), by up to 3% with a higher cutoff and finer grids (9 centres), and by under 1% when relaxed further (10). In the first two of those tests, weaker couplings changed by up to 11% and 6%. All of those were at the Γ point. For five more centres in smaller cells of InGaZnO₄, In₂O₃ and ZnO, three of them at a mean-value point, the higher cutoff and finer grids changed none by over 4%. In narrower gaps the spin reaches further, and the errors are larger: for Se⁺ in Si, in PBEsol, 512 sites on a mesh changed the nearest Si's coupling by about 20%, and a weaker one by over a factor of two. Each PAW file was tested on a few small radicals or free ions, against all-electron X2C in PySCF in the same functional, with the coupling's operator by our own code. Each isotope below has VASP's error in a for the worst test with s-like spin, and for the worst with pure p or d spin, whose a comes from polarisation alone, where there was such a test. Those errors are percentages of the all-electron HSE06 value, and a positive one lies on the side away from zero. With p or d spin, much of r²SCAN's and PBEsol's difference from HSE06 in a is this error in the core's treatment, so b and the atoms' spins compare the functionals more fairly. The field gradients weren't tested in that way. Quadrupole couplings of B, Zn, Ga, Ge and In may be somewhat off. Searching 61 defects again, with three times the random moves, found a lower state at 7 of their 183 stable charges (4%).", "definitions": "Couplings are for H = S·A·I, with the state's whole spin S, and include the sign of the isotope's magnetic moment. The isotropic part a is the contact term. The axial part b is half of the dipolar principal value of largest size, so an axial tensor has a + 2b along its axis and a − b across it. At g = 2, 28.0 MHz splits a line by 1 mT. Vzz is the electric field gradient's principal value of largest size, and η is |Vxx − Vyy|/|Vzz|. In the methods other than HSE06, b and Vzz are from the principal values whose axes lie nearest to HSE06's. An atom's spin is the net spin, in electrons, of all the space that is nearer to it than to any other atom, so a vacancy's is shared among its neighbours. The parts by angular momentum are those within its PAW sphere, which misses much of a diffuse orbital and can take in some of a neighbour's. Places are in Å from the defect's middle. They and the axes are in the Cartesian frame of the primitive cell below. A small v is a vacancy.", "notes": ["In HSE06 18% of the net spin lies on the half of the cell's atoms that are furthest from the defect and from its main spins, so its couplings probably depend on the cell's size."], "structure_in_HSE06": {"in_words": "One Cd lies on a 4-fold site of In, with 4 P at 2.54 to 2.59 Å. One Mg lies on a 4-fold site of In, with 4 P at 2.52 to 2.55 Å. Those two atoms are 4.13 Å apart.", "atoms_as_element_x_y_z_spin": ["Cd -1.46 0.01 1.46 0.03", "Mg 1.46 -0.01 -1.46 0.02", "P 0.01 1.43 -2.93 0.01", "P 2.93 1.43 -0.01 0.01", "P 2.91 -1.49 -2.92 0.06", "P -2.95 1.45 -0.02 0.02", "P 0.02 1.45 2.94 0.02", "P 0.01 -1.53 -0.01 0.27", "P -2.93 -1.53 2.93 0.11"]}, "spin_on_all_atoms_by_element": {"HSE06": {"Cd": 0.03, "In": 0.0, "Mg": 0.02, "P": 0.95}, "DD-PBE0": {"Cd": 0.02, "In": 0.03, "Mg": 0.02, "P": 0.93}, "r²SCAN": {"Cd": 0.02, "In": 0.01, "Mg": 0.01, "P": 0.95}, "PBEsol": {"Cd": 0.02, "In": 0.06, "Mg": 0.01, "P": 0.91}, "PBEsol on the mesh": {"Cd": 0.02, "In": 0.06, "Mg": 0.01, "P": 0.91}}, "isotopes": {"¹¹¹Cd": {"I": "1/2", "γ/2π_MHz/T": -9.069, "natural_abundance_percent": 12.8, "tests_on_radicals": {"with s-like spin": {"all_electron_a_in_HSE06_MHz": -3658, "VASP's_error_percent": {"HSE06": -2, "r²SCAN": -4, "PBEsol": 2}}, "VASP's_error_in_b_in_HSE06_percent": 3}}, "²⁵Mg": {"I": "5/2", "γ/2π_MHz/T": -2.608, "Q_barn": 0.199, "natural_abundance_percent": 10.0, "tests_on_radicals": {"with s-like spin": {"all_electron_a_in_HSE06_MHz": -177, "VASP's_error_percent": {"HSE06": 0, "r²SCAN": -6, "PBEsol": 0}}, "VASP's_error_in_b_in_HSE06_percent": 1}}, "³¹P": {"I": "1/2", "γ/2π_MHz/T": 17.251, "natural_abundance_percent": 100.0, "tests_on_radicals": {"with s-like spin": {"all_electron_a_in_HSE06_MHz": 1159, "VASP's_error_percent": {"HSE06": 2, "r²SCAN": -4, "PBEsol": 3}}, "with pure p spin": {"all_electron_a_in_HSE06_MHz": 131, "VASP's_error_percent": {"HSE06": 14, "r²SCAN": -21, "PBEsol": 31}}, "VASP's_error_in_b_in_HSE06_percent": -1}}, "¹¹⁵In": {"I": "9/2", "γ/2π_MHz/T": 9.386, "Q_barn": 0.77, "natural_abundance_percent": 95.71, "tests_on_radicals": {"with s-like spin": {"all_electron_a_in_HSE06_MHz": 3007, "VASP's_error_percent": {"HSE06": -1, "r²SCAN": 1, "PBEsol": 4}}, "with pure p spin": {"all_electron_a_in_HSE06_MHz": -489, "VASP's_error_percent": {"HSE06": 8, "r²SCAN": 53, "PBEsol": 2}}, "VASP's_error_in_b_in_HSE06_percent": 2}}}, "about_the_shells": "No symmetry was imposed on the runs. The approximate point group has those of the crystal's operations that keep the nearby atoms within 0.07 Å (0.2 Å in a flexible network, if its bonds match), and the main spins and their couplings within 15%, in HSE06 or on a mesh if one was run. Spins and tensors are averaged over it, since the supercell and its k-point often have less symmetry than the defect. Where they split like nuclei by more than that, the group found is too low. A shell is the nuclei of one element that lie about as far from the defect's middle and whose principal values match within about 5% of the largest, by symmetry or by chance. Its values are their mean, and its place, neighbours and axis are those of one of them. Only the defect's own atoms, those with the most spin and the most strongly coupled are given, and none that lies nearly as close to the defect's image in the next cell. The values are for one frozen structure, whose spin can be gathered on fewer atoms than ESR finds. A real centre that hops or tunnels between like distortions shows their average, and one on another of the host's sites may differ.", "approximate_point_group": "Cs", "shells": [{"nucleus": "¹¹¹Cd", "count": 1, "role": "the defect's own", "place_Å": "-1.46 0.01 1.46", "from_the_nearest_atom_with_the_most_spin_Å": 2.59, "neighbours": "4 P at 2.54 to 2.59 Å", "spin_on_each_atom": {"HSE06": 0.028, "DD-PBE0": 0.024, "r²SCAN": 0.022, "PBEsol": 0.02, "PBEsol on the mesh": 0.019}, "spin_in_its_sphere_in_HSE06": {"s": -0.006, "p": 0.015, "d": 0.013, "f": 0.001}, "isotropic_a_MHz": {"HSE06": 159, "DD-PBE0": 99.0, "r²SCAN": 90.7, "PBEsol": 44.3, "PBEsol on the mesh": 43.2}, "axial_b_MHz": {"HSE06": -21.1, "DD-PBE0": -15.8, "r²SCAN": -14.5, "PBEsol": -11.5, "PBEsol on the mesh": -9.28}, "principal_values_in_HSE06_MHz": [185, 176, 117], "axis_of_b_in_HSE06": "-0.67 0.30 0.67"}, {"nucleus": "²⁵Mg", "count": 1, "role": "the defect's own", "place_Å": "1.46 -0.01 -1.46", "from_the_nearest_atom_with_the_most_spin_Å": 2.55, "neighbours": "4 P at 2.52 to 2.55 Å", "spin_on_each_atom": {"HSE06": 0.019, "DD-PBE0": 0.016, "r²SCAN": 0.015, "PBEsol": 0.014, "PBEsol on the mesh": 0.012}, "spin_in_its_sphere_in_HSE06": {"s": -0.001, "p": 0.003, "d": 0.002}, "isotropic_a_MHz": {"HSE06": 2.75, "DD-PBE0": 1.77, "r²SCAN": 1.11, "PBEsol": 0.64, "PBEsol on the mesh": 0.6}, "axial_b_MHz": {"HSE06": -0.63, "DD-PBE0": -0.47, "r²SCAN": -0.46, "PBEsol": -0.36, "PBEsol on the mesh": -0.29}, "principal_values_in_HSE06_MHz": [3.38, 3.38, 1.5], "axis_of_b_in_HSE06": "-0.63 -0.45 0.63", "quadrupole_coupling_eQVzz/h_MHz": {"HSE06": 2.89, "DD-PBE0": 2.35, "r²SCAN": 2.3, "PBEsol": 1.94, "PBEsol on the mesh": 1.8}, "η_in_HSE06": 0.27}, {"nucleus": "³¹P", "count": 1, "role": "the one with the most spin in HSE06", "place_Å": "0.01 -1.53 -0.01", "neighbours": "2 In at 2.52 Å, 1 Mg at 2.55 Å and 1 Cd at 2.59 Å", "spin_on_each_atom": {"HSE06": 0.266, "DD-PBE0": 0.195, "r²SCAN": 0.186, "PBEsol": 0.138, "PBEsol on the mesh": 0.124}, "spin_in_its_sphere_in_HSE06": {"s": 0.004, "p": 0.148}, "isotropic_a_MHz": {"HSE06": 33.1, "r²SCAN": 52.7, "PBEsol": 22.5, "PBEsol on the mesh": 22.0}, "axial_b_MHz": {"HSE06": 96.1, "DD-PBE0": 70.1, "r²SCAN": 65.2, "PBEsol": 49.0, "PBEsol on the mesh": 37.4}, "principal_values_in_HSE06_MHz": [225, -64.3, -61.8], "axis_of_b_in_HSE06": "-0.71 0.06 0.71"}, {"nucleus": "³¹P", "count": 1, "place_Å": "-2.93 -1.53 2.93", "from_the_nearest_atom_with_the_most_spin_Å": 4.16, "neighbours": "3 In at 2.53 to 2.56 Å and 1 Cd at 2.58 Å", "spin_on_each_atom": {"HSE06": 0.108, "DD-PBE0": 0.09, "r²SCAN": 0.088, "PBEsol": 0.071, "PBEsol on the mesh": 0.061}, "spin_in_its_sphere_in_HSE06": {"s": 0.003, "p": 0.062}, "isotropic_a_MHz": {"HSE06": 41.0, "DD-PBE0": 29.4, "r²SCAN": 47.9, "PBEsol": 29.7, "PBEsol on the mesh": 24.6}, "axial_b_MHz": {"HSE06": 40.4, "DD-PBE0": 33.5, "r²SCAN": 31.6, "PBEsol": 25.9, "PBEsol on the mesh": 19.4}, "principal_values_in_HSE06_MHz": [122, 1.16, 0.11], "axis_of_b_in_HSE06": "-0.68 -0.25 0.68"}, {"nucleus": "¹¹⁵In", "count": 2, "place_Å": "1.46 -2.98 1.45", "from_the_nearest_atom_with_the_most_spin_Å": 2.52, "neighbours": "4 P at 2.52 to 2.57 Å", "spin_on_each_atom": {"HSE06": -0.004, "DD-PBE0": -0.002, "r²SCAN": -0.003, "PBEsol": 0.0, "PBEsol on the mesh": 0.001}, "spin_in_its_sphere_in_HSE06": {"s": -0.003, "p": -0.006, "d": 0.006}, "isotropic_a_MHz": {"HSE06": -74.9, "DD-PBE0": -53.9, "r²SCAN": -55.0, "PBEsol": -35.4, "PBEsol on the mesh": -32.9}, "axial_b_MHz": {"HSE06": -1.36, "DD-PBE0": -1.13, "r²SCAN": -1.52, "PBEsol": -1.01, "PBEsol on the mesh": -0.81}, "principal_values_in_HSE06_MHz": [-77.6, -73.6, -73.4], "axis_of_b_in_HSE06": "0.61 -0.47 0.64"}, {"nucleus": "³¹P", "count": 1, "place_Å": "2.91 -1.49 -2.92", "from_the_nearest_atom_with_the_most_spin_Å": 4.1, "neighbours": "3 In at 2.53 to 2.55 Å and 1 Mg at 2.54 Å", "spin_on_each_atom": {"HSE06": 0.061, "DD-PBE0": 0.053, "r²SCAN": 0.051, "PBEsol": 0.044, "PBEsol on the mesh": 0.037}, "spin_in_its_sphere_in_HSE06": {"s": 0.002, "p": 0.036}, "isotropic_a_MHz": {"HSE06": 26.7, "DD-PBE0": 19.1, "r²SCAN": 31.8, "PBEsol": 18.7, "PBEsol on the mesh": 15.8}, "axial_b_MHz": {"HSE06": 23.7, "DD-PBE0": 20.3, "r²SCAN": 19.0, "PBEsol": 16.3, "PBEsol on the mesh": 12.1}, "principal_values_in_HSE06_MHz": [74.1, 3.37, 2.56], "axis_of_b_in_HSE06": "-0.69 0.21 0.69"}, {"nucleus": "¹¹⁵In", "count": 1, "place_Å": "-4.40 -0.04 4.40", "from_the_nearest_atom_with_the_most_spin_Å": 6.41, "neighbours": "4 P at 2.56 to 2.57 Å", "spin_on_each_atom": {"HSE06": 0.007, "DD-PBE0": 0.006, "r²SCAN": 0.005, "PBEsol": 0.006, "PBEsol on the mesh": 0.005}, "spin_in_its_sphere_in_HSE06": {"s": -0.002, "p": 0.009, "d": 0.005}, "isotropic_a_MHz": {"HSE06": -51.3, "DD-PBE0": -36.6, "r²SCAN": -34.8, "PBEsol": -16.5, "PBEsol on the mesh": -13.6}, "axial_b_MHz": {"HSE06": 6.7, "DD-PBE0": 5.38, "r²SCAN": 4.79, "PBEsol": 4.15, "PBEsol on the mesh": 3.26}, "principal_values_in_HSE06_MHz": [-58.7, -57.4, -37.9], "axis_of_b_in_HSE06": "-0.62 0.47 0.62"}, {"nucleus": "¹¹⁵In", "count": 2, "place_Å": "-4.42 -2.98 1.48", "from_the_nearest_atom_with_the_most_spin_Å": 4.89, "neighbours": "4 P at 2.53 to 2.57 Å", "spin_on_each_atom": {"HSE06": -0.002, "DD-PBE0": -0.001, "r²SCAN": -0.001, "PBEsol": 0.0, "PBEsol on the mesh": 0.001}, "spin_in_its_sphere_in_HSE06": {"s": -0.002, "p": -0.003, "d": 0.003}, "isotropic_a_MHz": {"HSE06": -38.1, "DD-PBE0": -30.2, "r²SCAN": -31.2, "PBEsol": -20.7, "PBEsol on the mesh": -18.9}, "axial_b_MHz": {"HSE06": -0.83, "DD-PBE0": -0.77, "r²SCAN": -0.94, "PBEsol": -0.72, "PBEsol on the mesh": -0.56}, "principal_values_in_HSE06_MHz": [-39.8, -37.9, -36.7], "axis_of_b_in_HSE06": "0.33 0.44 0.83"}], "agreement_between_methods": {"about": "Each is against HSE06. The overlap is 1 − Σ|s − s′|/Σ(|s| + |s′|) over all atoms, and is 1 where their spins are the same. The counts and the mean are over the shells above that have a principal value of 5 MHz or more in HSE06, and the mean is of the changes' sizes, in the principal value whose axis lies nearest to that of HSE06's largest.", "DD-PBE0": {"overlap_of_the_atoms'_spins": 0.89, "shells_with_the_same_sign_of_a": "7 of 7", "same_strongest_shell": true, "mean_change_in_the_largest_principal_value_percent": 26}, "r²SCAN": {"overlap_of_the_atoms'_spins": 0.87, "shells_with_the_same_sign_of_a": "7 of 7", "same_strongest_shell": true, "mean_change_in_the_largest_principal_value_percent": 21}, "PBEsol": {"overlap_of_the_atoms'_spins": 0.78, "shells_with_the_same_sign_of_a": "7 of 7", "same_strongest_shell": true, "mean_change_in_the_largest_principal_value_percent": 48}}, "host_crystal": {"space_group": "F-43m", "primitive_cell_Å": ["2.9534 -2.9534 0.0000", "-2.9534 0.0000 -2.9533", "2.9534 2.9534 0.0000"], "supercell_matrix": [[-3, -6, -3], [-3, 0, 3], [-3, 0, -3]], "nearest_image_Å": 17.7}, "run_times": ["a rough start in PBEsol or PBEsol+U, an HSE06 relaxation, and the couplings in HSE06 and then in the three other methods, and in PBEsol on a mesh, in VASP (216 atoms): 23,502 s on 32 vCPUs (AMD EPYC)."]}